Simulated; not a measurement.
{"formula": "BaSmCuO2(BO3)", "space_group": "P4bm", "property": "magnetic ground state among collinear orders", "method": {"name": "r²SCAN", "program": "our DFT code", "known_error": "On insulators without a U in our tests, it told rightly whether a magnet has a net moment or is an antiferromagnet in 124 of 135, missed measured ordered moments by 0.4 μB on average, and gave an order to 9 of 22 that really have none. Its competing phases and elements may have used any of our builds. Put on one zero, their energies agreed within 0.13 meV per atom in nine of ten, but about one magnetic run in fifty ended in another state."}, "notes": ["The moments are spins alone, and a site's is that within a sphere whose radius is about 0.4 of its atom's shortest bond.", "Sm is calculated as trivalent, with its 4f electrons held in the core, so their moment and levels are left out. Its PAW file is pslibrary's, regenerated with an added f projector that was set by agreement with VASP.", "Sm's empty 4f level may really lie below the conduction band, and narrow the gap."], "caution": "Some of these results are doubtful; see the notes after them.", "values": {"magnetic_order_without_4f_moments": "antiferromagnetic", "kind_of_order_is_decided_in_this_method": true, "net_moment_without_4f_moments_μB_per_formula_unit": 0.0, "site_moments_without_4f_moments_μB": {"Cu": [0.51, -0.51]}, "list_of_orders": [{"order": "spins opposed in all of the Cu–Cu pairs at 3.87 Å, none at 5.48 Å and all at 7.49 Å", "energy_meV_per_magnetic_atom": -80}, {"order": "the ground state's order (spins opposed in all of the Cu–Cu pairs at 3.87 Å, none at 5.48 Å and none at 7.49 Å)", "energy_meV_per_magnetic_atom": -80}, {"order": "spins opposed in half of the Cu–Cu pairs at 3.87 Å, half at 5.48 Å and none at 7.49 Å", "energy_meV_per_magnetic_atom": -22}, {"order": "spins opposed in half of the Cu–Cu pairs at 3.87 Å, half at 5.48 Å and all at 7.49 Å", "energy_meV_per_magnetic_atom": -12.7}, {"order": "parallel spins (0.2 μB on Cu)", "energy_meV_per_magnetic_atom": 0}]}, "structure": {"cell": {"a": 5.484, "c": 7.468}, "sites": [["Ba", "2a", 0, 0, 0], ["Sm", "2a", 0, 0, 0.4926], ["Cu", "2b", 0.5, 0, 0.2751], ["B", "2b", 0.5, 0, 0.7547], ["O", "2b", 0.5, 0, 0.9401], ["O", "4c", 0.1563, 0.6563, 0.6661], ["O", "4c", 0.2525, 0.7525, 0.2903]], "relaxed_in": "r²SCAN", "starting_structure": "a calculated one from the Materials Project"}, "ground_state": {"method": "r²SCAN", "program": "our DFT code", "energy_above_hull_meV_per_atom": 0}, "notes_on_the_results": {"notes": ["By their coarse meshes of k-points, the list's energies can be several meV off.", "Spins are opposed in all of the Cu–Cu pairs at 3.88 Å and in none at 5.48 Å. The spins form alternating (100) layers, 2.7 Å apart. The pairs that O bridges at over 140° are Cu–O–Cu at 3.88 Å (173°), all opposed.", "This is the lowest state found from 11 collinear starts. The list's distances and energies, per Cu, are from rougher runs with fewer k-points, on the structure relaxed from parallel spins. With the two compared states relaxed and with the full k-points, this state lies 79 meV per Cu below the state without moments. The list leaves out further states, from +10.7 up. In the list, the state at 0 is a metal.", "Without a U, the gap in r²SCAN of a compound with moments on an open d shell can be several times too narrow."]}}